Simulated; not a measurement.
{"formula": "TlPt2Se3", "space_group": "P-3m1", "property": "point defect", "of": {"defect": "Br on Se's site"}, "method": {"name": "r²SCAN supercell at one k-point, searched from several starting structures in PBEsol, corrected for its size, and set against HSE06's band edges", "program": "VASP 6.6.1, with our DFT code for the band edges and the permittivity, and pydefect 0.10.1 for the correction"}, "notes": ["Charges from +1 to −1 were calculated, in a supercell of 48 atoms whose images lie 9.6 Å apart. There, at one mean-value k-point, away from Γ, VASP relaxed eleven defect structures with PBEsol, and then, with r²SCAN, the best at each charge that the defect held. A relaxation stops, often at its first step in the second functional, once it is predicted to gain under 4 meV more in the first or 8 meV in the second, and that gain is counted. One that runs out of steps may have up to 50 meV left. The size correction (after Kumagai and Oba) uses a static permittivity of 18 to 20 by axis.", "This method has missed carriers that trap themselves on low-spin Co in its oxides, so it may miss one on Pt here, and a level near a band edge may in truth be deeper.", "Br₂ is taken as no richer than at 1000 K and 1 bar, and all else is at 0 K.", "Only the nearest neighbours are listed, so longer bonds may be left out."], "caution": "Some of these results are doubtful; see the notes after them.", "values": {"host_band_gap_eV": 0.99, "stable_charges": [1, 0], "further_charges_may_be_stable": true, "transition_levels": [{"charges": "+1/0", "above_valence_band_eV": 0.59, "below_conduction_band_eV": 0.4}], "formation_energy_with_fermi_level_at_valence_band_top_eV": {"+1": 0.8, "0": 1.39}, "formation_energy_with_fermi_level_in_mid_gap_eV": 1.29, "growth_for_these_energies": {"favours_the_defect": "most", "chemical_potentials_from_elements_at_0_K_eV": {"Br": -1.08, "Se": -0.66}, "in_equilibrium_with": ["Br₂ gas at 1000 K and 1 bar", "solid TlBr from the Materials Project", "solid Pt₅Se₄ from the Materials Project"]}, "unpaired_electrons": {"+1": 0, "0": 1}, "capture_of_a_carrier": {"charge_before": 0, "captures": "hole", "zero_phonon_line_eV": 0.59, "relaxation_energy_eV": 0.21, "mean_phonon_energy_meV": 15, "huang_rhys_factor": 14.2, "classical_barrier_to_nonradiative_capture_eV": 0.18, "emission_peak_if_radiative_eV": 0.39, "emission_width_at_300_K_eV": 0.25}}, "structure": {"cell": {"a": 7.465, "c": 6.019}, "sites": [["Tl", "2d", "1/3", "2/3", 0.3448], ["Pt", "1a", 0, 0, 0], ["Pt", "3e", 0.5, 0, 0], ["Se", "6i", 0.1695, 0.8305, 0.7916]], "relaxed_in": "r²SCAN", "starting_structure": "a calculated one from the Materials Project"}, "ground_state": {"method": "r²SCAN", "program": "our DFT code", "energy_above_hull_meV_per_atom": 0, "magnetic_order": "none"}, "notes_on_the_results": {"notes": ["Aligned by the mean electrostatic potential, HSE06's valence-band top lies 0.12 eV below r²SCAN's, and its conduction-band bottom 0.18 eV above r²SCAN's, whose gap is 0.69 eV with the supercell's settings. These values leave out spin–orbit coupling, which narrows the ground state's gap by 0.03 eV. Unless it is said below, a deep level stays put while those edges move, so its depth changes by that edge's shift.", "At a charge of +1, it has 3 Pt at 2.55 to 2.62 Å, where Se had 3 Pt at 2.48 to 2.53 Å. At a charge of 0, with one unpaired electron and 67% of the atoms' spin on one Pt and one Se, it has 3 Pt at 2.53 to 2.88 Å, where Se had 3 Pt at 2.48 to 2.53 Å, and lies 0.3 Å off the site. At a charge of −1, it has 3 Pt at 2.54 to 3.06 Å, where Se had 3 Pt at 2.48 to 2.53 Å, and lies 0.4 Å off the site.", "At a charge of 0 the defect can capture a hole from the valence-band top, which frees 0.59 eV. The atoms then move, by 4.4 amu^½ Å in mass-weighted distance, and give 0.21 eV to phonons, so the emission peaks at 0.39 eV. By the forces that set off that motion, the phonons' mean energy is 15 meV, and so the Huang–Rhys factor is 14. That makes the band 0.13 eV wide at half its height in the cold, and 0.25 eV at 300 K. The two states' parabolas cross 0.18 eV up, which is the classical barrier to capture without light. Any error in HSE06's gap passes into these energies. Stiff modes rule the phonons' mean energy, so the Huang–Rhys factor is a lower bound. In our tests in GaN, this method's emission peaks were 0.15 to 0.9 eV too low.", "The energy at a charge of −1 turns on whether one of its orbitals shifts with a band edge from r²SCAN to HSE06, so neither that nor its levels are settled. Whether a charge more negative than 0 is stable isn't known, since that turns on an energy that this method can't give.", "These numbers aren't settled, and are only for information. With the Fermi level at the valence-band top, the formation energy came out at 2.29 eV at a charge of −1. Counted from the valence-band top, the runs put the level (0/−1) at 0.90 eV.", "The remaining notes are on the crystal's structure and ground state.", "Without spin–orbit coupling, a narrow gap in r²SCAN of a compound of Sb, Te, Hg or Tl can be too wide as well as too narrow."], "on_the_method": {"known_error": "Twenty donors' levels were 0.15 eV from measured ones on average, but the seven deeper than 0.1 eV were 0.4 off and the worst 1.4; formation energies were 0.5 eV off for Schottky and Frenkel pairs, nearly all in halides, and a like calculation of neutral oxygen vacancies was 0.8 eV off."}}, "run_times": {"this_property": ["Our DFT code, r²SCAN single point, 2 runs (12 atoms): 5 s (36 k-points) and 16 s (150 k-points) on 4 vCPUs.", "Our DFT code, HSE06 single point with band energies (12 atoms, 80 k-points, bands at 7 k-points): 3.2 min on 16 vCPUs (AMD EPYC).", "Our DFT code, HSE06 single point (12 atoms, 80 k-points): 78 s on 16 vCPUs (AMD EPYC).", "Our DFT code, r²SCAN single point with band energies (12 atoms, 80 k-points, bands at 4 k-points): 11 s on 4 vCPUs (AMD EPYC).", "Our DFT code, r²SCAN DFPT Γ-point phonons, permittivity and Born charges with their ground state (12 atoms, 5×5×5 k-mesh, 175-point k-mesh for the density and further k-points of its own for the field's response): 99 s on 16 vCPUs (AMD EPYC).", "pydefect, finite-size charge corrections, 13 runs: 2 to 3 s each on 4 vCPUs, summing to 32 s.", "Its runs, timed or not, include those on the perfect crystal, and any on an element, but not those behind its hull of competing phases."]}}